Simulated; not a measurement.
{"formula": "MgTi2VO6", "space_group": "R3", "property": "dielectric response", "method": {"name": "r²SCAN+U (U = 1.4 eV on Ti and 1 eV on V) finite displacements for the vibrations and the Born charges, by forces and Berry phases, and HSE06 perturbation theory for the electronic permittivity, at 0 K, in its magnetic order", "program": "dft", "known_error": "In our tests of this method on magnetic insulators in which HSE06 gave a value, most of them with a U, the electronic permittivity was typically 5% from the measured one (12 crystals, whose mean errors reached 10%), and the static one typically 7% (15, many measured at room temperature, whose mean errors reached 21%)."}, "notes": ["Perturbation theory here doesn't take r²SCAN with spin, so the electronic permittivity is HSE06's, on the same structure.", "The indices and the reflectance, at normal incidence, hold well below the gap and above the vibrations, and the polarisability is by Clausius and Mossotti's relation. A single permittivity is a mean over directions, and the single index and the reflectance follow from the mean electronic permittivity. The principal indices are listed lowest first, and the birefringence is their spread.", "Tensors have x along a and y in the plane of a and b, and a Born tensor is that of the atom at its site's listed position, with a row for each direction of the field. An element's sites are numbered in the structure's order.", "The listed frequencies are harmonic, at Γ and transverse, with each degenerate set given once. Stability away from Γ wasn't calculated.", "The static permittivity is for a cell that keeps its shape, so it leaves out any part from a piezoelectric strain.", "The remaining notes are on the crystal's structure and ground state.", "In our tests on oxides, the gap in r²SCAN with a U missed measured ones by 0.5 eV on average, and was about as often too wide as too narrow.", "r²SCAN+U can choose the wrong magnetic order, or give one to a crystal that really has none."], "caution": "Some of these results are doubtful; see the notes after them.", "structure": {"cell": {"a": 5.081, "c": 13.844}, "sites": [["Mg", "3a", 0, 0, 0], ["Ti", "3a", 0, 0, 0.2099], ["Ti", "3a", 0, 0, 0.712], ["V", "3a", 0, 0, 0.5062], ["O", "9b", 0.0368, 0.3459, 0.2734], ["O", "9b", 0.0428, 0.6947, 0.7727]], "relaxed_in": "r²SCAN+U (U = 1.4 eV on Ti and 1 eV on V)", "starting_structure": "a calculated one from the Alexandria database"}, "values": {"static_permittivity": 25.8, "electronic_permittivity": 6.79, "ionic_permittivity": 19.0, "refractive_index": 2.61, "principal_refractive_indices": [2.489, 2.662, 2.662], "birefringence": 0.174, "reflectance_below_the_gap": 0.198, "electronic_polarisability_Å3_per_formula_unit": 16.2, "static_permittivity_tensor": [[28.1, 0, 0], [0, 28.1, 0], [0, 0, 21.0]], "electronic_permittivity_tensor": [[7.09, 0, 0], [0, 7.09, 0], [0, 0, 6.19]], "born_charges_e": [{"site": "Mg", "mean": 2.19, "tensor": [[2.21, 0.15, 0], [-0.15, 2.21, 0], [0, 0, 2.16]]}, {"site": "Ti1", "mean": 6.25, "tensor": [[7.08, 0.95, 0], [-0.95, 7.08, 0], [0, 0, 4.61]]}, {"site": "Ti2", "mean": 5.97, "tensor": [[5.77, -0.46, 0], [0.46, 5.77, 0], [0, 0, 6.35]]}, {"site": "V", "mean": 0.64, "tensor": [[0.66, -0.44, 0], [0.44, 0.66, 0], [0, 0, 0.61]]}, {"site": "O1", "mean": -2.5, "tensor": [[-1.74, 0.16, 0.36], [0.06, -3.32, -0.7], [0.5, -0.94, -2.43]]}, {"site": "O2", "mean": -2.52, "tensor": [[-2.66, 0.64, -0.79], [0.88, -2.75, 1.15], [-0.71, 0.86, -2.15]]}], "infrared_active_frequencies_cm-1": [233, 236, 272, 273, 296, 307, 349, 362, 393, 412, 422, 459, 461, 510, 550, 571, 598, 713], "permittivity_that_each_adds": [0.89, 7.37, 0.02, 0.68, 0.42, 2.03, 2.12, 0.55, 0.06, 0.19, 1.34, 0.45, 1.28, 0.11, 0.55, 0.76, 0.18, 0.0], "other_optical_frequencies_cm-1": [], "highest_polar_longitudinal_frequency_cm-1": 734}, "ground_state": {"method": "r²SCAN+U", "program": "dft", "energy_above_hull_meV_per_atom": 21, "magnetic_order": "antiferromagnetic"}, "notes_on_the_results": {"notes": ["Of the 19.0 that the ions add to the mean permittivity, 7.37 comes from the vibration at 236 cm⁻¹ (kinetic energy 51% Ti, 27% V and 20% O), 2.12 from that at 349 cm⁻¹ (67% O and 22% Mg) and 2.03 from that at 307 cm⁻¹ (79% O). The lowest vibration that adds 0.1 or more is at 233 cm⁻¹ (48% V, 37% Ti and 11% Mg), and adds 0.89. The polar vibrations' mean frequency, weighted by what each adds and taken over inverse squares, is 288 cm⁻¹.", "The lowest optical vibration's kinetic energy is 48% V, 37% Ti and 11% Mg, and the highest one's 97% O.", "Where the gap without exact exchange is narrow or closed, as it is here, HSE06's electronic permittivity can be far off.", "For comparison, the crystal was relaxed again and calculated wholly in PBEsol, with a U of 2.4 eV on V. Its volume there is 1.0% smaller. Its gap on the k-mesh is then 0.82 eV. That gives a mean electronic permittivity of 9.16 and a static one of 29.6, with the lowest vibration at 225 cm⁻¹. That relaxation, and any run in PBEsol with phonons or Berry phases, count in this record's times, but not in its values."]}, "run_times": {"this_property": ["r²SCAN+U finite-difference Γ-point phonons with their ground state (20 atoms, 108 k-points, spin-polarised): 7.6 min on 16 vCPUs (Intel Xeon).", "r²SCAN+U single point with Berry-phase polarisation, 21 runs (20 atoms, 8×8×8 k-mesh, spin-polarised): 32 s to 4.5 min each on 16 vCPUs (Intel Xeon), summing to 71 min.", "HSE06 single point (20 atoms, 49 k-points, spin-polarised): 53 s on 16 vCPUs (Intel Xeon).", "HSE06 DFPT permittivity and Born charges with their ground state (20 atoms, 49 k-points, further k-points of its own for the field's response, spin-polarised): 5.0 min on 32 vCPUs (Intel Xeon).", "PBEsol+U single point (20 atoms, 49 k-points, spin-polarised): 14 s on 4 vCPUs (AMD EPYC).", "PBEsol+U single point, 2 runs (20 atoms, spin-polarised): 12 s (242 k-points) and 13 s (256 k-points) on 16 vCPUs (AMD EPYC).", "PBEsol+U relaxation (20 atoms, 108 k-points, spin-polarised, 6 steps): 16 s on 16 vCPUs (AMD EPYC).", "PBEsol+U single point with band energies, 3 runs (20 atoms, 242 k-points, spin-polarised): from 15 s (bands at 19 k-points) to 36 s (bands at 120 k-points) on 16 vCPUs (AMD EPYC), summing to 73 s.", "PBEsol+U DFPT Γ-point phonons, permittivity and Born charges with their ground state (20 atoms, 108 k-points, further k-points of its own for the field's response, spin-polarised): 2.4 min on 16 vCPUs (Intel Xeon).", "Together these used 25 vCPU-hours."]}}